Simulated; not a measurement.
{"formula": "LaRhIrGa2", "space_group": "P4/nmm", "property": "plasma frequency and Fermi velocity", "method": {"name": "r²SCAN", "program": "The DFT code and BoltzTraP2 26.3.1", "known_error": "In our tests on 28 metals, its plasma frequencies missed the measured ones by 13% in the median and were mostly too high, most of all in the magnets Fe and FeSn, at 1.7 and 2.6 times the measured."}, "notes": ["BoltzTraP2 interpolated the bands from 660 irreducible k-points. The sums over the Fermi surface are at 300 K, without spin–orbit coupling. The plasma frequency is Drude's, unscreened. All electrons are taken to have one mean free path λ, which isn't calculated. Correlations that make electrons heavier are left out."], "structure": {"origin_choice": 2, "cell": {"a": 4.328, "c": 10.08}, "sites": [["La", "2c", 0.25, 0.25, 0.2414], ["Rh", "2a", 0.75, 0.25, 0], ["Ir", "2c", 0.25, 0.25, 0.6308], ["Ga", "2b", 0.75, 0.25, 0.5], ["Ga", "2c", 0.25, 0.25, 0.8797]], "relaxed_in": "r²SCAN", "starting_structure": "a calculated one from the Open Quantum Materials Database"}, "values": {"plasma_frequency_eV": 3.72, "rms_fermi_velocity_1e5_m_per_s": 4.77, "resistivity_times_mean_free_path_1e-16_ohm_m2": 17.8, "lowest_plasma_frequency_eV": 2.71, "highest_plasma_frequency_eV": 4.13, "resistivity_times_mean_free_path_along_best_axis_1e-16_ohm_m2": 14.5, "resistivity_times_mean_free_path_along_worst_axis_1e-16_ohm_m2": 33.3}, "ground_state": {"method": "r²SCAN", "program": "dft", "energy_above_hull_meV_per_atom": 0, "magnetic_order": "none"}, "notes_on_the_results": {"notes": ["The plasma frequency is 4.13 eV in the ab plane and 2.71 along c, with a root mean square of 3.72. On their own k-mesh, these sums have 0.44 states per eV and atom at the Fermi level.", "The resistivity times λ is 14.5 × 10⁻¹⁶ Ω m² in the ab plane and 33.3 along c, with a harmonic mean of 17.8."]}, "run_times": {"this_property": ["r²SCAN single point with band energies (10 atoms, 256 k-points, bands at 50 k-points): 10 s on 4 vCPUs (AMD EPYC).", "r²SCAN single point with band energies, 6 runs (10 atoms, 256 k-points): from 10 s (bands at 126 k-points) to 21 s (bands at 660 k-points) on 16 vCPUs (AMD EPYC), summing to 97 s.", "BoltzTraP2, band interpolation and Boltzmann transport, 4 runs (10 atoms, 9 bands): from 4 s (50 irreducible k-points) to 6 s (660 irreducible k-points) on 4 vCPUs (AMD EPYC), summing to 19 s.", "Together these used 28 vCPU-minutes."]}}